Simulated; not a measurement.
{"series": "N crossing amorphous compounds that are half Ta", "what_changes": "the other half", "about": "These values are gathered from the members' own records, and the series may have further members that aren't given here. A pair of members is compared in the methods that have both. The methods disagree on it if two put it in opposite orders, each by more than any stated margin, and it's otherwise too close to tell if one is within that margin. Signs are counted likewise. A percentage is null where the mean size is within the margin. Agreement between methods doesn't show that they're right.", "quantities": [{"quantity": "the solution energy at a cell's lowest site, from the element's gas (or diamond, or α-boron), in eV", "methods_and_checks": ["Plane-wave PAW DFT in VASP 6.6.1, as means over periodic cells of 100 to 120 atoms that learned potentials quenched. The learned potential PET-MAD-S 1.6 mapped the guest's sites and hops. r²SCAN chose among them, and relaxed the lowest site and the highest saddle. PBEsol and RPBE are single points on those structures, scaled to their own volumes of the host, and may themselves prefer others. No value includes vibrations, and the search can miss a lower site or chain. Between the cells of one glass, the activation energy of diffusion has a standard deviation of about 15%. The solution energy's is 0.06 eV for H in alloys and 0.2 eV in nitrides and carbides (of a typical 0.4 eV), 0.2 to 0.3 eV for N, O and F (about 10%), 0.3 to 0.4 eV for B, C and Cl (35 to 50%), and 0.2, 0.45 and 0.7 eV for He, S and Ar (about 20%). Br's is 0.7 eV, as large as its typical value. A smaller difference between two hosts may be chance. This sort of case hasn't been checked against measurements. For H in metallic glasses, the same calculation mostly gave barriers that were too high, by 30 to 80%, and too low a D."], "members": [{"member": "amorphous TaC", "note": "Its record lists doubts.", "r²SCAN": -1.94, "PBEsol": -2.07, "RPBE": -1.32}, {"member": "amorphous Ta₅₀C₂₅N₂₅", "note": "The mean activation energies are over only 2 of the 3 cells. The chain is one on which the added N atom itself travels. Trading places with the host's own N wasn't searched, and may be easier. Its record lists doubts.", "r²SCAN": -1.93, "PBEsol": -2.07, "RPBE": -1.3}, {"member": "amorphous TaN", "note": "The chain is one on which the added N atom itself travels. Trading places with the host's own N wasn't searched, and may be easier. Its record lists doubts.", "r²SCAN": -1.87, "PBEsol": -1.94, "RPBE": -1.23}, {"member": "amorphous Ta₅₀N₃₂O₁₈", "note": "The chain is one on which the added N atom itself travels. Trading places with the host's own N wasn't searched, and may be easier. Its record lists doubts.", "r²SCAN": -2.39, "PBEsol": -2.35, "RPBE": -1.77}], "agreement": {"margin": 0.05, "all methods": {"on_each_member's_sign": {"agree": 4, "disagree": 0}, "on_each_pair's_order": {"agree": 5, "disagree": 0, "too_close_to_tell": 1}}, "PBEsol against r²SCAN": {"on_each_member's_sign": {"agree": 4, "disagree": 0}, "on_each_pair's_order": {"agree": 5, "disagree": 0, "too_close_to_tell": 1}, "mean_difference": -0.075, "mean_absolute_difference_as_percent_of_the_mean_size": 4.7, "mean_absolute_difference_in_changes_between_members_as_percent_of_their_mean_size": 38.2}, "RPBE against r²SCAN": {"on_each_member's_sign": {"agree": 4, "disagree": 0}, "on_each_pair's_order": {"agree": 5, "disagree": 0, "too_close_to_tell": 1}, "mean_difference": 0.627, "mean_absolute_difference_as_percent_of_the_mean_size": 30.9, "mean_absolute_difference_in_changes_between_members_as_percent_of_their_mean_size": 4.5}}}, {"quantity": "the activation energy of permeation: the highest saddle on the lowest endless chain, from the element's gas (or diamond, or α-boron), in eV", "methods_and_checks": ["Plane-wave PAW DFT in VASP 6.6.1, as means over periodic cells of 100 to 120 atoms that learned potentials quenched. The learned potential PET-MAD-S 1.6 mapped the guest's sites and hops. r²SCAN chose among them, and relaxed the lowest site and the highest saddle. PBEsol and RPBE are single points on those structures, scaled to their own volumes of the host, and may themselves prefer others. No value includes vibrations, and the search can miss a lower site or chain. Between the cells of one glass, the activation energy of diffusion has a standard deviation of about 15%. The solution energy's is 0.06 eV for H in alloys and 0.2 eV in nitrides and carbides (of a typical 0.4 eV), 0.2 to 0.3 eV for N, O and F (about 10%), 0.3 to 0.4 eV for B, C and Cl (35 to 50%), and 0.2, 0.45 and 0.7 eV for He, S and Ar (about 20%). Br's is 0.7 eV, as large as its typical value. A smaller difference between two hosts may be chance. This sort of case hasn't been checked against measurements. For H in metallic glasses, the same calculation mostly gave barriers that were too high, by 30 to 80%, and too low a D."], "members": [{"member": "amorphous TaC", "note": "Its record lists doubts.", "r²SCAN": 1.88, "PBEsol": 1.75, "RPBE": 2.17}, {"member": "amorphous Ta₅₀C₂₅N₂₅", "note": "The mean activation energies are over only 2 of the 3 cells. The chain is one on which the added N atom itself travels. Trading places with the host's own N wasn't searched, and may be easier. Its record lists doubts.", "r²SCAN": 1.43, "PBEsol": 1.17, "RPBE": 1.73}, {"member": "amorphous TaN", "note": "The chain is one on which the added N atom itself travels. Trading places with the host's own N wasn't searched, and may be easier. Its record lists doubts.", "r²SCAN": 1.25, "PBEsol": 1.3, "RPBE": 1.63}, {"member": "amorphous Ta₅₀N₃₂O₁₈", "note": "The chain is one on which the added N atom itself travels. Trading places with the host's own N wasn't searched, and may be easier. Its record lists doubts.", "r²SCAN": 0.29, "PBEsol": 0.12, "RPBE": 0.69}], "agreement": {"margin": 0.05, "all methods": {"on_each_member's_sign": {"agree": 4, "disagree": 0}, "on_each_pair's_order": {"agree": 5, "disagree": 1}}, "PBEsol against r²SCAN": {"on_each_member's_sign": {"agree": 4, "disagree": 0}, "on_each_pair's_order": {"agree": 5, "disagree": 1}, "mean_difference": -0.127, "mean_absolute_difference_as_percent_of_the_mean_size": 12.6, "mean_absolute_difference_in_changes_between_members_as_percent_of_their_mean_size": 19.6}, "RPBE against r²SCAN": {"on_each_member's_sign": {"agree": 4, "disagree": 0}, "on_each_pair's_order": {"agree": 6, "disagree": 0}, "mean_difference": 0.342, "mean_absolute_difference_as_percent_of_the_mean_size": 28.2, "mean_absolute_difference_in_changes_between_members_as_percent_of_their_mean_size": 8.3}}}, {"quantity": "the activation energy of diffusion: the highest saddle on the lowest endless chain, over the lowest site, in eV", "methods_and_checks": ["Plane-wave PAW DFT in VASP 6.6.1, as means over periodic cells of 100 to 120 atoms that learned potentials quenched. The learned potential PET-MAD-S 1.6 mapped the guest's sites and hops. r²SCAN chose among them, and relaxed the lowest site and the highest saddle. PBEsol and RPBE are single points on those structures, scaled to their own volumes of the host, and may themselves prefer others. No value includes vibrations, and the search can miss a lower site or chain. Between the cells of one glass, the activation energy of diffusion has a standard deviation of about 15%. The solution energy's is 0.06 eV for H in alloys and 0.2 eV in nitrides and carbides (of a typical 0.4 eV), 0.2 to 0.3 eV for N, O and F (about 10%), 0.3 to 0.4 eV for B, C and Cl (35 to 50%), and 0.2, 0.45 and 0.7 eV for He, S and Ar (about 20%). Br's is 0.7 eV, as large as its typical value. A smaller difference between two hosts may be chance. This sort of case hasn't been checked against measurements. For H in metallic glasses, the same calculation mostly gave barriers that were too high, by 30 to 80%, and too low a D."], "members": [{"member": "amorphous TaC", "note": "Its record lists doubts.", "r²SCAN": 3.82, "PBEsol": 3.83, "RPBE": 3.49}, {"member": "amorphous Ta₅₀C₂₅N₂₅", "note": "The mean activation energies are over only 2 of the 3 cells. The chain is one on which the added N atom itself travels. Trading places with the host's own N wasn't searched, and may be easier. Its record lists doubts.", "r²SCAN": 3.38, "PBEsol": 3.27, "RPBE": 3.06}, {"member": "amorphous TaN", "note": "The chain is one on which the added N atom itself travels. Trading places with the host's own N wasn't searched, and may be easier. Its record lists doubts.", "r²SCAN": 3.12, "PBEsol": 3.24, "RPBE": 2.86}, {"member": "amorphous Ta₅₀N₃₂O₁₈", "note": "The chain is one on which the added N atom itself travels. Trading places with the host's own N wasn't searched, and may be easier. Its record lists doubts.", "r²SCAN": 2.69, "PBEsol": 2.47, "RPBE": 2.46}], "agreement": {"margin": 0.05, "all methods": {"on_each_member's_sign": {"agree": 4, "disagree": 0}, "on_each_pair's_order": {"agree": 5, "disagree": 0, "too_close_to_tell": 1}}, "PBEsol against r²SCAN": {"on_each_member's_sign": {"agree": 4, "disagree": 0}, "on_each_pair's_order": {"agree": 5, "disagree": 0, "too_close_to_tell": 1}, "mean_difference": -0.05, "mean_absolute_difference_as_percent_of_the_mean_size": 3.5, "mean_absolute_difference_in_changes_between_members_as_percent_of_their_mean_size": 31.2}, "RPBE against r²SCAN": {"on_each_member's_sign": {"agree": 4, "disagree": 0}, "on_each_pair's_order": {"agree": 6, "disagree": 0}, "mean_difference": -0.285, "mean_absolute_difference_as_percent_of_the_mean_size": 8.8, "mean_absolute_difference_in_changes_between_members_as_percent_of_their_mean_size": 9.9}}}]}